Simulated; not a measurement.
{"conductor": "W (bcc)", "space_group": "Im-3m (229)", "shape": "a free-standing (110) film", "atoms_in_the_bare_cut's_repeat": "W3", "cover_on_the_upper_face": "N", "nominal_thickness_nm_at_r²SCAN's_lattice": 0.67, "series": ["The (110) films of W (bcc), with N on the upper face", "Covers on the 0.67 nm (110) film of W (bcc)"], "about": "The ballistic conductance counts the channels that are open along the current, with the atoms at rest. It's the most that this perfect periodic structure could pass, with ideal contacts, and isn't a resistivity: a real line conducts far less once it's longer than a mean free path, and roughness can scatter its surface's states most.", "method": "Plane-wave PAW DFT in VASP, in r²SCAN, PBEsol, RPBE and PBEsol+SOC, at 450 eV, with the datasets N and W_sv, about 13 Å of vacuum and no dipole correction. The structure is r²SCAN's, and in PBEsol and RPBE it's scaled evenly to that method's own bulk volume, without being relaxed again. PBEsol+SOC adds spin–orbit coupling to PBEsol's converged potential, without further self-consistency. The self-consistent run, which gives the work function, has a Gaussian smearing of 0.06 eV, and k-points that span 60 Å or more. In its fixed potential we took the bands and their slopes at 498 k-points in r²SCAN, on a mesh that is 2 times as fine near the Fermi level. Our own script then continued each level linearly across its cell of that mesh, found the chemical potential at 300 K, and averaged the number of open channels over the electrons' energies. The bulk's values are calculated likewise, along the same direction. The nominal thickness is that of a layer that holds the conductor's atoms at the bulk's mean volume for an atom. The adsorption energy is over the bare film and half of a molecule of N2, at 0 K and with no zero-point energy, so a negative one binds. 1 fΩ m² is 10⁻¹⁵ Ω m², and one quantum is 77.5 µS.", "structure_found_by": "It's a flat cut through the crystal. It keeps r²SCAN's bulk lattice along its plane, in the shortest repeat. PBEsol relaxed all its atoms, both as cut and from a shaken start with no symmetry. The shaken one ended no lower, to within 4 meV, so r²SCAN then relaxed the other. Longer repeats and other packings weren't searched, so it needn't be the lowest form, and a real film might reconstruct or break up. One N atom in each 2 of those repeats was then set on the upper face at 6 places in turn, and the whole film was shaken and relaxed in PBEsol. Those ended up to 0.00 eV apart, and r²SCAN relaxed the lowest, in any symmetry that it nearly had and that cost it no energy. Other coverages, other orders and starts beneath the face weren't tried. The cover has one atom in every 2 repeats of the bare film, or 7.0 per nm². It's perfectly ordered, so it changes the bands but scatters nothing. Its atoms lie 3.2 Å apart, in rows that are 4.5 Å apart and run at 55° to [1-1-1] and 0° to [001]. r²SCAN's relaxation has 0.1 eV of smearing, and k-points that span 40 Å or more. With those it also tried a start with parallel moments and one with mixed signs. No moment of 0.1 μB stayed that lowers the cell by 3 meV, so the final runs start with no spin.", "tests": "Our sums gave free electrons' exact conductance within 1% in one, two and three dimensions, but they can miscount at a node or a small gap, usually upwards, unless the mesh there is very fine. Several metals' bulk conductances are within about 1% of those that a second code, our DFT code, gave by another method, and CoSi's and CuAl2's within 3%. A finer mesh moved most tested bulks' by at most about 1%. In seven films, of Cu, Ru, Mo, NiAl, MoP, CoSi and NbAs, a cutoff of 600 eV, 5 Å more vacuum, denser k-points or a finer mesh for the bands moved r²SCAN's conductance by at most 1.1%, its excess energy by 0.4% and its work function by 0.03 eV (0.7%). ", "lab_check": "The conductance hasn't been checked against measurements. The work functions missed our check, on 24 clean faces of ten elements, in films of 1.5 nm or more, against Derry, Kern and Worth's recommended values (as arXiv:1902.07811 quotes them). On average r²SCAN's were 0.28 eV (5.9%) off, PBEsol's 0.20 eV (4.2%) and RPBE's 0.41 eV (8.7%), mostly too low, where our mark was 5%. Their changes between faces were 38 to 43% off, against a mark of 35%, though about 89% had the right sign.", "results": {"r²SCAN": {"ballistic_conductance_along": {"[1-1-1]": {"in_quanta_of_2e2_over_h_per_nm_of_width": 7.93, "per_area_of_the_cross_section_per_fOhm_m2": 0.912, "the_bulk's_per_fOhm_m2": 0.834, "over_the_bulk's": 1.09, "over_the_bare_film's": 0.679, "quanta_with_the_chemical_potential_shifted_by_eV": {"-0.2": 7.85, "-0.1": 8.19, "+0.1": 7.02, "+0.2": 6.1}, "conductivity_over_the_bulk's_if_all_states_had_one_lifetime": 0.666}, "[001]": {"in_quanta_of_2e2_over_h_per_nm_of_width": 8.27, "per_area_of_the_cross_section_per_fOhm_m2": 0.952, "the_bulk's_per_fOhm_m2": 0.875, "over_the_bulk's": 1.09, "over_the_bare_film's": 0.749, "quanta_with_the_chemical_potential_shifted_by_eV": {"-0.2": 7.97, "-0.1": 8.77, "+0.1": 7.05, "+0.2": 6.01}, "conductivity_over_the_bulk's_if_all_states_had_one_lifetime": 0.705}}, "density_of_states_at_the_chemical_potential_per_eV_and_atom_of_the_conductor": 0.628, "the_bulk's_density_of_states": 0.37, "mean_of_the_two_faces'_work_functions_eV": 5.31, "adsorption_energy_eV_per_atom": -1.81}, "PBEsol": {"lengths_scaled_by": 0.9949, "ballistic_conductance_along": {"[1-1-1]": {"in_quanta_of_2e2_over_h_per_nm_of_width": 8.25, "per_area_of_the_cross_section_per_fOhm_m2": 0.955, "the_bulk's_per_fOhm_m2": 0.953, "over_the_bulk's": 1.0, "over_the_bare_film's": 0.642, "quanta_with_the_chemical_potential_shifted_by_eV": {"-0.2": 8.31, "-0.1": 8.56, "+0.1": 7.2, "+0.2": 7.1}, "conductivity_over_the_bulk's_if_all_states_had_one_lifetime": 0.628}, "[001]": {"in_quanta_of_2e2_over_h_per_nm_of_width": 8.41, "per_area_of_the_cross_section_per_fOhm_m2": 0.973, "the_bulk's_per_fOhm_m2": 0.989, "over_the_bulk's": 0.984, "over_the_bare_film's": 0.677, "quanta_with_the_chemical_potential_shifted_by_eV": {"-0.2": 8.44, "-0.1": 9.12, "+0.1": 6.99, "+0.2": 6.82}, "conductivity_over_the_bulk's_if_all_states_had_one_lifetime": 0.665}}, "density_of_states_at_the_chemical_potential_per_eV_and_atom_of_the_conductor": 0.654, "the_bulk's_density_of_states": 0.442, "mean_of_the_two_faces'_work_functions_eV": 5.31, "adsorption_energy_eV_per_atom": -1.9}, "RPBE": {"lengths_scaled_by": 1.008, "ballistic_conductance_along": {"[1-1-1]": {"in_quanta_of_2e2_over_h_per_nm_of_width": 7.99, "per_area_of_the_cross_section_per_fOhm_m2": 0.912, "the_bulk's_per_fOhm_m2": 0.862, "over_the_bulk's": 1.06, "over_the_bare_film's": 0.661, "quanta_with_the_chemical_potential_shifted_by_eV": {"-0.2": 7.92, "-0.1": 8.21, "+0.1": 6.95, "+0.2": 6.51}, "conductivity_over_the_bulk's_if_all_states_had_one_lifetime": 0.653}, "[001]": {"in_quanta_of_2e2_over_h_per_nm_of_width": 8.3, "per_area_of_the_cross_section_per_fOhm_m2": 0.948, "the_bulk's_per_fOhm_m2": 0.901, "over_the_bulk's": 1.05, "over_the_bare_film's": 0.725, "quanta_with_the_chemical_potential_shifted_by_eV": {"-0.2": 7.97, "-0.1": 8.82, "+0.1": 6.84, "+0.2": 6.32}, "conductivity_over_the_bulk's_if_all_states_had_one_lifetime": 0.693}}, "density_of_states_at_the_chemical_potential_per_eV_and_atom_of_the_conductor": 0.684, "the_bulk's_density_of_states": 0.428, "mean_of_the_two_faces'_work_functions_eV": 5.09, "adsorption_energy_eV_per_atom": -1.39}, "PBEsol+SOC": {"lengths_scaled_by": 0.9949, "ballistic_conductance_along": {"[1-1-1]": {"in_quanta_of_2e2_over_h_per_nm_of_width": 7.55, "per_area_of_the_cross_section_per_fOhm_m2": 0.874, "the_bulk's_per_fOhm_m2": 0.869, "over_the_bulk's": 1.01, "over_the_bare_film's": 0.639, "quanta_with_the_chemical_potential_shifted_by_eV": {"-0.2": 7.66, "-0.1": 7.97, "+0.1": 6.93, "+0.2": 6.98}, "conductivity_over_the_bulk's_if_all_states_had_one_lifetime": 0.613}, "[001]": {"in_quanta_of_2e2_over_h_per_nm_of_width": 7.85, "per_area_of_the_cross_section_per_fOhm_m2": 0.909, "the_bulk's_per_fOhm_m2": 0.89, "over_the_bulk's": 1.02, "over_the_bare_film's": 0.693, "quanta_with_the_chemical_potential_shifted_by_eV": {"-0.2": 7.79, "-0.1": 8.25, "+0.1": 7.07, "+0.2": 6.76}, "conductivity_over_the_bulk's_if_all_states_had_one_lifetime": 0.682}}, "density_of_states_at_the_chemical_potential_per_eV_and_atom_of_the_conductor": 0.647, "the_bulk's_density_of_states": 0.411}}, "agreement_on_the_conductance_per_area": {"[1-1-1]": {"range_across_methods_as_percent_of_their_mean": 9, "it_is": "within 3% of the bulk's in at least one method"}, "[001]": {"range_across_methods_as_percent_of_their_mean": 7, "it_is": "within 3% of the bulk's in at least one method"}}, "inside_the_film": {"about": "In r²SCAN. The shares of the conductance along [1-1-1] weigh each state by its projections on the atoms' spheres, which favour d orbitals.", "layers": 3, "spacings_of_the_top_layers_in_the_bulk_and_here_A": [[2.244, 2.244], [2.244, 2.167]], "the_cover": {"atoms_per_nm2": 7.0, "height_over_the_conductor's_highest_atom_A": 1.06, "bonds_within_1.25_times_its_shortest_A": {"W": [2.01, 2.01, 2.01]}, "percent_of_the_conductance": 4.0}, "percent_of_the_conductance_by_layer_from_the_top": [["W2", 31.2], ["W2", 22.5], ["W2", 42.3]]}, "structure_in_r²SCAN": {"repeat_A": [[1.8318, 2.5906, 0.0], [-3.6636, 2.5906, 0.0]], "currents'_directions": {"[1-1-1]": [1.0, 0.0, 0.0], "[001]": [0.577, 0.816, 0.0]}, "atoms_A": [["W", 0.036, -0.015, 7.55], ["W", 0.959, 1.275, 9.696], ["W", 0.023, -0.006, 12.032], ["W", -0.89, 2.582, 7.529], ["W", 0.04, 3.867, 9.718], ["W", -0.871, 2.569, 11.87], ["N", 0.429, 1.649, 13.096]]}, "run_times": ["r²SCAN relaxation of a bulk crystal, in VASP, 2 runs (1 atoms): 13 to 32 s each on 16 vCPUs (AMD EPYC, Intel Xeon).", "r²SCAN bands of a bulk crystal, in VASP (1 atoms): 272 s on 16 vCPUs (AMD EPYC).", "PBEsol relaxation of a bulk crystal, in VASP, 2 runs (1 atoms): 5 to 12 s each on 16 vCPUs (AMD EPYC).", "PBEsol bands of a bulk crystal, in VASP (1 atoms): 67 s on 16 vCPUs (Intel Xeon).", "RPBE relaxation of a bulk crystal, in VASP, 2 runs (1 atoms): 11 to 16 s each on 16 vCPUs (AMD EPYC, Intel Xeon).", "RPBE bands of a bulk crystal, in VASP (1 atoms): 48 s on 16 vCPUs (Intel Xeon).", "PBEsol bands with spin–orbit coupling of a bulk crystal, in VASP (1 atoms): 193 s on 16 vCPUs (Intel Xeon).", "PBEsol relaxation of a film, in VASP, 9 runs (3 to 7 atoms): 52 to 695 s each on 16 vCPUs (AMD EPYC, Intel Xeon).", "r²SCAN relaxation of a film, in VASP, 2 runs (3 to 7 atoms): 88 to 792 s each on 16 vCPUs (AMD EPYC).", "r²SCAN single point of a film, in VASP, 5 runs (3 to 7 atoms): 110 to 480 s each on 16 vCPUs (AMD EPYC, Intel Xeon).", "r²SCAN bands of a film, in VASP, 2 runs (3 to 7 atoms): 684 to 1,436 s each on 16 vCPUs (AMD EPYC, Intel Xeon).", "r²SCAN single point of a bulk crystal, in VASP (1 atoms): 51 s on 16 vCPUs (Intel Xeon).", "PBEsol bands of a film, in VASP, 2 runs (3 to 7 atoms): 247 to 797 s each on 16 vCPUs (AMD EPYC, Intel Xeon).", "PBEsol single point of a bulk crystal, in VASP (1 atoms): 38 s on 16 vCPUs (Intel Xeon).", "RPBE bands of a film, in VASP, 2 runs (3 to 7 atoms): 407 to 804 s each on 16 vCPUs (Intel Xeon).", "RPBE single point of a bulk crystal, in VASP (1 atoms): 40 s on 16 vCPUs (Intel Xeon).", "PBEsol bands with spin–orbit coupling of a film, in VASP, 2 runs (3 to 7 atoms): 1,336 to 1,541 s each on 16 vCPUs (Intel Xeon).", "PBEsol relaxation of a film, in VASP, which ended unfinished (7 atoms): 1,721 s on 16 vCPUs (AMD EPYC).", "r²SCAN relaxation of a molecule, in VASP, 2 runs (2 atoms): 21 to 35 s each on 16 vCPUs (AMD EPYC).", "r²SCAN single point of a molecule, in VASP (2 atoms): 20 s on 16 vCPUs (AMD EPYC).", "PBEsol single point of a film, in VASP (3 atoms): 49 s on 16 vCPUs (Intel Xeon).", "PBEsol relaxation of a molecule, in VASP, 2 runs (2 atoms): 8 to 25 s each on 16 vCPUs (AMD EPYC, Intel Xeon).", "PBEsol single point of a molecule, in VASP (2 atoms): 11 s on 16 vCPUs (AMD EPYC).", "RPBE single point of a film, in VASP (3 atoms): 47 s on 16 vCPUs (AMD EPYC).", "RPBE relaxation of a molecule, in VASP, 2 runs (2 atoms): 7 to 18 s each on 16 vCPUs (AMD EPYC, Intel Xeon).", "RPBE single point of a molecule, in VASP (2 atoms): 19 s on 16 vCPUs (AMD EPYC)."]}